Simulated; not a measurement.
{"formula": "Ba2InAlSe5", "space_group": "Cmc2_1", "property": "surface energy and band edges", "of": {"face": "(0 0 1)", "terminations": ["Ba, with Se at 0.26 Å and Ba at 1.57 Å beneath it as cut", "Se, with Al at 0.77 Å beneath it as cut"]}, "method": {"name": "r²SCAN+rVV10 on a slab", "program": "dft"}, "notes": ["The cut breaks 12.6 Ba–Se (3.23 to 3.88 Å) and 2.5 Al–Se (2.35 Å) bonds per nm², for the two new faces together.", "The slab's two sides differ, so its energy and stress are their means, and any pair of numbers is in the order of the terminations.", "The slab is bare and stoichiometric. A learned potential (PET-OMat) chose its cut.", "The remaining notes are on the crystal's structure and ground state.", "The gap in r²SCAN+rVV10 is typically 20 to 30% too narrow, by our tests."], "caution": "Some of these results are doubtful; see the notes after them.", "structure": {"cell": {"a": 4.104, "b": 19.364, "c": 12.904}, "sites": [["Ba", "4a", 0, 0.1153, 0], ["Ba", "4a", 0, 0.1228, 0.3786], ["In", "4a", 0, 0.2214, 0.659], ["Al", "4a", 0, 0.436, 0.2401], ["Se", "4a", 0, 0.0472, 0.638], ["Se", "4a", 0, 0.2855, 0.0193], ["Se", "4a", 0, 0.3163, 0.2999], ["Se", "4a", 0, 0.3543, 0.6879], ["Se", "4a", 0, 0.4957, 0.3986]], "relaxed_in": "r²SCAN+rVV10", "starting_structure": "a calculated one from the Alexandria database", "slab": {"atoms": 36, "thickness_A": 25.8, "surface_cell": {"a": 4.1, "b": 9.9, "gamma": 78.0}}}, "values": {"mean_surface_energy_J_per_m2": null, "ionisation_energy_eV": null, "electron_affinity_eV": null}, "ground_state": {"method": "r²SCAN+rVV10", "program": "dft", "energy_above_hull_meV_per_atom": 35, "magnetic_order": "none"}, "notes_on_the_results": {"notes": ["As cut, the slab has an electric field inside, from a polar cut or from charge that passes between its sides, and it wasn't relaxed. Another termination of this face needn't have one. Such a field tilts a slab's levels, and makes its energy depend on its thickness. So its figures are unreliable, and none is given as a value."], "on_the_method": {"known_error": "None applies, since it gives no value."}}, "run_times": {"this_property": ["The learned potential PET-OMat, first guess at the structure, which DFT may not use (18 atoms): 11 s on 4 vCPUs (AMD EPYC).", "The learned potential PET-OMat, screening and relaxations of candidate slabs, 5 runs (at most 128 atoms): from 46 s (1 face) to 5.0 min (14 faces) on 16 vCPUs, summing to 11 min.", "r²SCAN+rVV10 relaxation in a fixed cell, 8 runs (cell with vacuum): from 46 s (36 atoms, 8 k-points, 7 steps) to 4.0 min (108 atoms, 2 k-points, 7 steps) on 16 vCPUs, summing to 16 min.", "r²SCAN+rVV10 single point, 17 runs: from 16 s (36 atoms, 8 k-points, cell with vacuum) to 6.3 min (36 atoms, 84 k-points, cell with vacuum) on 16 vCPUs, summing to 22 min.", "r²SCAN+rVV10 single point, 5 runs: from 21 s (18 atoms, 28 k-points) to 44 s (18 atoms, 48 k-points) on 4 vCPUs (Intel Xeon), summing to 2.8 min.", "r²SCAN+rVV10 single point with band energies, 4 runs (cell with vacuum): from 2.1 min (54 atoms, 21 k-points, bands at 21 k-points) to 20 min (162 atoms, 4 k-points, bands at 9 k-points) on 16 vCPUs, summing to 29 min.", "r²SCAN+rVV10 single point with band energies, 2 runs (18 atoms, 20 k-points, bands at 1 k-point): 23 s each on 4 vCPUs (Intel Xeon).", "HSE06 single point with band energies (18 atoms, 20 k-points, bands at 2 k-points): 43 s on 16 vCPUs (AMD EPYC).", "HSE06 single point, 4 runs (cell with vacuum): from 1.9 min (36 atoms, 3 k-points) to 2.2 min (54 atoms, 2 k-points) on 16 vCPUs, summing to 8.3 min.", "Together these used 23 vCPU-hours.", "These runs were for 6 cuts of its faces together."]}}